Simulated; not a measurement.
{"formula": "Nb3Ir", "space_group": "Pm-3n", "property": "sound speeds, the Debye temperature, and rough estimates of the thermal conductivity", "method": {"name": "Christoffel's equation for sound, starting from the crystal as relaxed in RPBE", "program": "dft", "run_in": "RPBE", "by_quantity": ["Debye temperature, longitudinal speed of sound, transverse speed of sound: RPBE, from the elastic constants"], "in_general": "The elastic constants, from strained cells in the ground state's own method, give the speeds and the Debye temperature. Cahill's model gives the conductivity of a glass, and Slack's formula a rough one for the crystal, with no scattering calculated and the anharmonicity guessed from Poisson's ratio. In our test on 51 measured crystals, with r²SCAN's elastic constants, Slack's was typically off by a factor of 2.6, either way. The ground state's own program gives the stresses. Our own scripts fit the elastic constants to them, and apply the published formulas."}, "structure": {"cell": {"a": 5.189}, "sites": [["Nb", "6c", 0.25, 0, 0.5], ["Ir", "2a", 0, 0, 0]], "relaxed_in": "RPBE", "starting_structure": "a measured one from the Crystallography Open Database"}, "values": {"longitudinal_sound_speed_of_a_polycrystal_in_km/s": 5.57, "shear_sound_speed_of_a_polycrystal_in_km/s": 3.0, "Debye_mean_of_the_sound_speeds_in_km/s": 3.32, "highest_sound_speed_in_any_direction_in_km/s": 6.05, "lowest_sound_speed_in_any_direction_in_km/s": 2.64, "acoustic_impedance_of_a_polycrystal_in_MRayl": 62.3, "Debye_temperature_from_the_elastic_constants_in_K": 381, "least_lattice_thermal_conductivity_at_300_K_by_Cahill's_model_in_W/(m_K)": 0.86, "lattice_thermal_conductivity_at_300_K_by_Slack's_formula_in_W/(m_K)": null}, "notes_on_the_results": {"notes": ["Sound, from the elastic constants by the DFT code's RPBE: in a polycrystal 5.57 km/s lengthwise and 3.00 in shear, from a bulk modulus of 213 GPa, a shear modulus of 101 GPa and a density of 11.19 g/cm³. Its acoustic impedance is 62.3 MRayl.", "The three waves' speeds in km/s are 6.05, 2.64 and 2.64 along a. Over all directions they range from 2.64 to 6.05.", "Debye temperature: 381 K, from a mean speed of 3.32 km/s, which is over the single crystal's directions and weights the slowest waves most.", "Cahill's model gives 0.86 W/(m K) at 300 K for the conductivity that its lattice would have as a glass, which is roughly the least that it could have.", "In RPBE it is a metal, whose electrons carry and scatter heat, so Slack's estimate is left out."]}, "run_times": {"this_calculation": ["RPBE relaxation in a fixed cell for the elastic constants, 2 runs (8 atoms, 13×13×13 k-mesh, 4 steps): 21 to 38 s each on 16 vCPUs."]}}